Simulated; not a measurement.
{"material": "amorphous Sb₅₀Te₅₀", "family": "selector and phase-change alloys", "design": {"base": "Te", "second": "Sb", "second_percent": 50, "third": null, "third_percent": 0, "fourth": null, "fourth_percent": 0}, "nominal_atomic_percent": {"Sb": 50.0, "Te": 50.0}, "method": "A learned potential (a NEP) cooled 6 melts of about 100 atoms (starting temperature 1200 K) at 0.7 to 2.1 K/ps, under 0.3 GPa, and another, PET-MAD, annealed them. r²SCAN+rVV10 then relaxed each glass's atoms and volume at 0 K. The melts were cooled under a load, which was chosen to bring six trial glasses near their measured densities. So fast a quench leaves more disorder than a real glass has, and the composition may really crystallise or unmix. The cells were relaxed in r²SCAN+rVV10 at one k-point, without spin, first by VASP and then more tightly by our DFT code, which moved a cell's atoms by up to 0.83 Å. The density, the neighbours, the spectrum and HSE06's levels are our DFT code's, of the cells as it left them. The moduli, the formation energy and any dielectric constant are VASP's, of the cells as VASP had left them. A cell counts as relaxed if no force is over 0.15 eV/Å. A learned potential proposes how the ions follow a strain or a field, and directions in which it slides are pinned. That can leave one cell's modulus a fifth too high. The moduli are Voigt's averages, an upper bound. Neighbours are counted within 0.4 Å of the sum of their covalent radii but not across four-membered rings, and their means are over the atoms. The mean bond length averages each kind of bond's median. The formation energy is from the elements' crystals and molecules, whose runs had their own cutoff and k-meshes, with no correction. The electrons' responses are plain r²SCAN's. The spectrum is our DFT code's, of independent electrons on a 2×2×2 mesh, with the empty bands raised by HSE06's shift. Tauc's line is fitted where α is 100,000 to 400,000 per cm. The index is at 1550 nm, from that spectrum alone. The index leaves out the defects' absorption, below the Tauc gap or under 0.25 eV in r²SCAN. A nearly gapless cell's index can be a fifth from the others'. The gap between a cell's HSE06 levels is left out where its gap at Γ in r²SCAN+rVV10 is under 0.25 eV, as such a cell may have a lower state with spin.", "check_against_measurements": {"summary": "Against measurements on chalcogenide films and glasses, this method's mean error, and its root-mean-square error in a change, were: density 3% low and 4% (32 cases, and 1 with no value); Young's modulus 14% low and 20% (32 cases); index 7% high and 11% (18 cases); dielectric constant κ 4% high and 24% (8 cases, and 2 with no value); Tauc gap 22% low and 29% (27 cases). Over amorphous materials of all sorts, they were 1% high and 2% for 50 bond lengths, and 1% high and 13% for 53 coordination numbers. Between like materials the Tauc gap did no better than predicting no change. There were too few cases to judge dielectric constant κ. No formation energy or thermal conductivity was compared. The check didn't have our DFT code's relaxation, spectra and levels, so the errors with those are untested.", "properties": {"density": {"bar": "met", "least_change_taken_as_resolved": "10%"}, "Young's modulus": {"bar": "missed, with an error in a change of 20%, against a bar of 13% and 44% for predicting no change", "least_change_taken_as_resolved": "22%"}, "refractive index": {"bar": "missed, with an error in a change of 11%, against a bar of 3.5% and 22% for predicting no change", "least_change_taken_as_resolved": "13%"}, "mean bond length": {"bar": "missed, with an error in a change of 2.7% among films, against a bar of 2% and 22% for predicting no change", "least_change_taken_as_resolved": "4%"}, "mean coordination number": {"bar": "missed, with an error in a change of 13% (15% among films), against a bar of 10% and 69% for predicting no change", "least_change_taken_as_resolved": "17%"}}, "failed": {"Tauc gap, between like materials": "an error in a change of 29%, against a bar of 9% and 24% for predicting no change"}}, "caution": "Some of these results are doubtful; see the notes after them.", "density_g_per_cm3": {"mean": 5.913, "standard_error": 0.024, "cells": 5}, "youngs_modulus_gpa": null, "refractive_index": {"mean": 5.218, "standard_error": 0.094, "cells": 5}, "tauc_gap_ev": {"mean": 0.581, "standard_error": 0.029, "cells": 5}, "mean_coordination": {"mean": 2.672, "standard_error": 0.024, "cells": 5}, "mean_bond_length_angstrom": {"mean": 2.892, "standard_error": 0.004, "cells": 5}, "formation_energy_ev_per_atom": {"mean": 0.029, "standard_error": 0.003, "cells": 5}, "reuss_lower_bound_on_youngs_modulus_gpa": null, "neighbours": {"Sb": {"Sb": {"number": 1.088, "median_distance_angstrom": 2.916}, "Te": {"number": 2.104, "median_distance_angstrom": 2.887}}, "Te": {"Sb": {"number": 2.104, "median_distance_angstrom": 2.887}, "Te": {"number": 0.048, "median_distance_angstrom": 2.839}}}, "spectrum": {"note": "Near and below the gap it includes the defect states that so fast a quench leaves. There one cell's transition can dominate, and so coarse a mesh can exaggerate it.", "photon_energy_ev": [0.1, 0.6, 1.1, 1.6, 2.1, 2.6, 3.1, 3.6], "epsilon_2": [0.0, 4.393, 11.865, 20.536, 24.813, 23.788, 20.015, 15.794]}, "each_cells_hse06_gap_between_levels_at_gamma_ev": null, "hse06_shift_of_the_spectrum_ev": 0.231, "each_cells_refractive_index": [5.124, 5.06, 5.03, 5.498, 5.401], "notes_on_the_results": {"why_null": "Values of each_cells_hse06_gap_between_levels_at_gamma_ev, youngs_modulus_gpa and reuss_lower_bound_on_youngs_modulus_gpa that aren't known to be sound are left out.", "remarks": ["3 of the 6 melts showed Bragg peaks at first, and ended amorphous only when cooled again, faster.", "1 of the 6 melts ended with crystallites or stacked layers, and is left out.", "Cell 2 gave no response to a field. The electrons didn't reach self-consistency.", "Cell 3 gave no response to a field. The electrons didn't reach self-consistency.", "Cell 4 gave no response to a field. As VASP had left it, its gap in r²SCAN is under 0.25 eV, which is too narrow for a finite field.", "HSE06's highest filled and lowest empty levels at Γ may be a defect's.", "HSE06's shift is how much further apart it puts the six levels on each side of the gap, on average, than r²SCAN does.", "Tauc's line is fitted to the cells' mean r²SCAN spectrum of independent electrons, raised by HSE06's shift, where α is 100,000 to 400,000 cm⁻¹.", "The cells that have a spectrum have a mean density of 5.913 g/cm³.", "These cells' mean spectrum absorbs at the index's wavelength (α is about 50,000 cm⁻¹), so that figure is the real part."]}, "run_times": ["melt and quench on a learned NEP in LAMMPS, and an anneal on PET-MAD-S 1.6, 6 runs (100 atoms): 1,160 to 1,489 s each on 4 vCPUs (AMD EPYC).", "r²SCAN+rVV10 relaxation in our DFT code, 5 runs (100 atoms): 143 to 884 s each on 8 vCPUs (AMD EPYC, Intel Xeon).", "r²SCAN optical spectrum and HSE06 levels in our DFT code, 5 runs (100 atoms): 145 to 417 s each on 16 vCPUs (AMD EPYC, Intel Xeon)."]}